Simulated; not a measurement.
{"formula": "Mg5Pd6Pt", "space_group": "Immm", "property": "plasma frequency and Fermi velocity", "method": {"name": "r²SCAN", "program": "The DFT code and BoltzTraP2 26.3.1", "known_error": "In our tests on 28 metals, its plasma frequencies missed the measured ones by 13% in the median and were mostly too high, most of all in the magnets Fe and FeSn, at 1.7 and 2.6 times the measured."}, "notes": ["BoltzTraP2 interpolated the bands from 485 irreducible k-points. The sums over the Fermi surface are at 300 K, without spin–orbit coupling. The plasma frequency is Drude's, unscreened. All electrons are taken to have one mean free path λ, which isn't calculated. Correlations that make electrons heavier are left out."], "structure": {"cell": {"a": 4.21, "b": 7.059, "c": 12.496}, "sites": [["Mg", "2a", 0, 0, 0], ["Mg", "4i", 0, 0, 0.3518], ["Mg", "4j", 0.5, 0, 0.1738], ["Pd", "4h", 0, 0.2728, 0.5], ["Pd", "8l", 0, 0.2386, 0.1683], ["Pt", "2d", 0.5, 0, 0.5]], "relaxed_in": "r²SCAN", "starting_structure": "a calculated one from the Alexandria database"}, "values": {"plasma_frequency_eV": 4.9, "rms_fermi_velocity_1e5_m_per_s": 7.35, "resistivity_times_mean_free_path_1e-16_ohm_m2": 15.9, "lowest_plasma_frequency_eV": 4.26, "highest_plasma_frequency_eV": 5.42, "resistivity_times_mean_free_path_along_best_axis_1e-16_ohm_m2": 12.4, "resistivity_times_mean_free_path_along_worst_axis_1e-16_ohm_m2": 20.3}, "ground_state": {"method": "r²SCAN", "program": "dft", "energy_above_hull_meV_per_atom": 27, "magnetic_order": "none"}, "notes_on_the_results": {"notes": ["The plasma frequency is 5.42 eV along b, 4.93 along a and 4.26 along c, with a root mean square of 4.90. On their own k-mesh, these sums have 0.26 states per eV and atom at the Fermi level.", "The resistivity times λ is 12.4 × 10⁻¹⁶ Ω m² along b, 17.0 along a and 20.3 along c, with a harmonic mean of 15.9."]}, "run_times": {"this_property": ["r²SCAN single point with band energies, 5 runs (12 atoms, 240 k-points): from 10 s (bands at 77 k-points) to 37 s (bands at 320 k-points) on 16 vCPUs, summing to 1.7 min.", "BoltzTraP2, band interpolation and Boltzmann transport, 3 runs (12 atoms, 4 bands): from 10 s (192 irreducible k-points) to 11 s (485 irreducible k-points) on 4 vCPUs (AMD EPYC), summing to 32 s.", "Together these used 29 vCPU-minutes."]}}